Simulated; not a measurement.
{"pair": "Ar–Os", "atomic_numbers": [18, 76], "series": ["Short-range repulsion between Ar and another atom", "Short-range repulsion between Os and another atom"], "about": "The energy of two neutral atoms as they're pushed together, over that of the separate atoms in the same method. It sets how an ion scatters and slows in plasma etching, sputtering and implantation. Each value is that of the lowest electronic state found with the nuclei at rest. A real collision can be too fast to stay in that state, and can eject electrons, and in a solid the neighbours change the last few eV.", "method": "All-electron calculations in PySCF, spin-unrestricted, with scalar relativity (spin-free X2C), Gaussian nuclei, density fitting and no spin–orbit coupling. The basis is Dyall's uncontracted all-electron triple-zeta one, to which we added even-tempered diffuse functions, and d and f functions in its gaps. It has no counterpoise correction. Of the functionals, r²SCAN is the main one, and only ωB97M-V has a term for dispersion.", "search": "At each distance r²SCAN searched the spins and the numbers of filled σ, π, δ and φ orbitals, in the like double-zeta basis, with real orbitals and the symmetry C2v. It moved one electron at a time, tried the neighbouring distances' configurations and orbitals, and tried opposite spins on the two atoms. The other methods ranked up to twelve of its configurations within 2 eV of its lowest, in that basis. Its own lowest few and each of theirs were then run in the triple-zeta basis, where each method gives its lowest. They all start from r²SCAN's orbitals, so they can miss a state that it puts higher or lacks, as where Hartree–Fock would part the two spins further, or slide into another of the same symmetry. No solution's stability was tested, so one may be a saddle point, and too high. For each free atom, up to eight within 2 eV were run in every method. A d-block atom was also run from every high-spin filling of its s and d orbitals, and of their hybrids. Under about 100 eV, Hartree–Fock then made a like search of its own for the pair, and gives the lower of its two results. MP2 and CCSD(T) weren't run on that search's states.", "correlated_methods": "CCSD(T) is unrestricted MP2 in the triple-zeta basis, plus the difference between CCSD(T) and MP2 in the double-zeta one, without its highest empty orbitals. For the pair it's the lowest over the configurations that are lowest in r²SCAN, ωB97M-V or MP2. A run with an amplitude over 0.6 has broken down, and isn't counted, for the pair or for an atom. CCSD(T) also needs the same Hartree–Fock determinant in both bases. So under 100 eV it isn't given where a jump in the difference between their MP2 correlation energies suggests otherwise, as at about 0.2% of points. MP2 and CCSD(T) correlate the outer 36 of the 94 electrons, and are given only at distances where a gap still lies between those and the rest. In MP2 tests of four heavy pairs that freeze shallow shells, that raised the repulsion by up to 4% at 20 to 110 eV, and by up to 16% at a few eV.", "formulas": "ZBL, Kr–C and Molière aren't calculations of this pair. They're the general screened Coulomb formulas that simulators of sputtering and implantation use, with the last two on Firsov's screening length, as in SDTrimSP's manual (Mutzke et al., report IPP 2019-02).", "numerical_checks": "A sample of 89 pairs was searched again, about twice as widely. Atoms with open d shells are the hardest to search, and there is one such atom in 39 of those pairs, and two in 14. Of the sample's 1845 distances, the second search was over 0.05 eV lower at 5 (at worst by 0.08 eV, for Mg–La at 2.2 Å, or 4% of its energy of 2.11 eV), and the first at 4 (at worst by 0.12 eV, for Br–Zr at 2 Å, or 7.1% of its energy of -1.67 eV). At 24 test geometries of 12 pairs, a much finer grid, exact integrals on the same density, and dropping fewer nearly dependent functions each moved r²SCAN's repulsion by at most 0.004 eV, and at most 0.7%.", "lab_check": "This sort of pair hasn't been checked against measurements, which we have only for pairs of noble gases. Pairs of noble gases missed our check against 26 curves of 14 pairs, which were fitted to the scattering of fast beams between 1954 and 1974, and mostly come from one review (Leonas, Sov. Phys. Usp. 15, 266 (1973)). At the middles of those curves, from 0.4 to 78 eV, r²SCAN's closest approach is off by a mean 5.4% (the mark was 5%, the signed mean is +3.7% and the worst 13%), CCSD(T)'s by 5.4% and the ZBL formula's by 9.7%. In its changes between pairs, of a mean 0.61 Å, r²SCAN is off by 21% (the mark was a third), with the right sign in 219 of the 222 over 0.1 Å.", "doubts": ["All the methods lack spin–orbit coupling, which is strong in Os. In rough tests of six pairs with W, Pt, Pb or Bi (smeared r²SCAN without spin, in the double-zeta basis), it raised the repulsion by 8 to 48% at 2 to 5 eV, and moved it by up to 5% near 35 eV, and by at most 0.6% over 200 eV. So the last few eV are probably too low, and the free atom's spin needn't be the real one's."], "free_atoms_in_r²SCAN": {"Ar": {"spin": 0, "highest_filled_level_eV": -10.71}, "Os": {"spin": 4, "highest_filled_level_eV": -5.02}}, "energies_eV": [{"distance_Å": 0.3, "r²SCAN": 7907.4, "LDA": 7890.1, "PBE0": 7903.6, "ωB97M-V": 7907.5, "Hartree–Fock": 7912.8, "ZBL": 8579.0, "Kr–C": 8000.1, "Molière": 8483.2}, {"distance_Å": 0.35, "r²SCAN": 5293.9, "LDA": 5278.9, "PBE0": 5290.9, "ωB97M-V": 5294.4, "Hartree–Fock": 5299.6, "ZBL": 5761.4, "Kr–C": 5355.9, "Molière": 5940.1}, {"distance_Å": 0.4, "r²SCAN": 3655.6, "LDA": 3642.6, "PBE0": 3653.3, "ωB97M-V": 3656.1, "Hartree–Fock": 3661.2, "ZBL": 4003.7, "Kr–C": 3702.2, "Molière": 4289.5}, {"distance_Å": 0.45, "r²SCAN": 2572.6, "LDA": 2561.8, "PBE0": 2570.9, "ωB97M-V": 2573.0, "Hartree–Fock": 2577.2, "ZBL": 2859.6, "Kr–C": 2626.0, "Molière": 3166.4}, {"distance_Å": 0.5, "r²SCAN": 1851.0, "LDA": 1841.9, "PBE0": 1849.9, "ωB97M-V": 1851.5, "Hartree–Fock": 1855.4, "MP2": 1851.4, "CCSD(T)": 1852.7, "ZBL": 2088.5, "Kr–C": 1903.0, "Molière": 2375.4}, {"distance_Å": 0.6, "r²SCAN": 1026.0, "LDA": 1018.9, "PBE0": 1025.6, "ωB97M-V": 1026.7, "Hartree–Fock": 1030.9, "MP2": 1025.4, "CCSD(T)": 1027.1, "ZBL": 1173.8, "Kr–C": 1052.1, "Molière": 1383.2}, {"distance_Å": 0.7, "r²SCAN": 605.4, "LDA": 599.4, "PBE0": 605.2, "ωB97M-V": 606.2, "Hartree–Fock": 611.0, "MP2": 604.3, "CCSD(T)": 606.2, "ZBL": 695.2, "Kr–C": 613.2, "Molière": 831.3}, {"distance_Å": 0.8, "r²SCAN": 365.5, "LDA": 360.4, "PBE0": 365.5, "ωB97M-V": 366.3, "Hartree–Fock": 371.6, "MP2": 364.0, "CCSD(T)": 366.2, "ZBL": 428.1, "Kr–C": 371.6, "Molière": 510.5}, {"distance_Å": 0.9, "r²SCAN": 224.1, "LDA": 219.9, "PBE0": 224.2, "ωB97M-V": 225.0, "Hartree–Fock": 230.0, "MP2": 222.7, "CCSD(T)": 224.7, "ZBL": 271.7, "Kr–C": 231.7, "Molière": 318.7}, {"distance_Å": 1.0, "r²SCAN": 139.9, "LDA": 136.3, "PBE0": 140.1, "ωB97M-V": 141.2, "Hartree–Fock": 146.0, "MP2": 139.2, "CCSD(T)": 141.2, "ZBL": 176.9, "Kr–C": 147.6, "Molière": 201.4}, {"distance_Å": 1.1, "r²SCAN": 88.71, "LDA": 85.59, "PBE0": 88.94, "ωB97M-V": 89.96, "Hartree–Fock": 94.43, "MP2": 87.58, "CCSD(T)": 89.48, "ZBL": 117.7, "Kr–C": 95.54, "Molière": 128.6}, {"distance_Å": 1.2, "r²SCAN": 57.31, "LDA": 54.51, "PBE0": 57.52, "ωB97M-V": 58.49, "Hartree–Fock": 62.75, "MP2": 56.3, "CCSD(T)": 58.06, "ZBL": 79.81, "Kr–C": 62.62, "Molière": 82.8}, {"distance_Å": 1.3, "r²SCAN": 37.46, "LDA": 34.93, "PBE0": 37.66, "ωB97M-V": 38.56, "Hartree–Fock": 42.59, "MP2": 36.68, "CCSD(T)": 38.22, "ZBL": 55.08, "Kr–C": 41.45, "Molière": 53.68}, {"distance_Å": 1.4, "r²SCAN": 24.67, "LDA": 22.38, "PBE0": 24.85, "ωB97M-V": 25.66, "Hartree–Fock": 29.41, "MP2": 24.11, "CCSD(T)": 25.39, "ZBL": 38.63, "Kr–C": 27.64, "Molière": 35.01}, {"distance_Å": 1.5, "r²SCAN": 16.37, "LDA": 14.31, "PBE0": 16.53, "ωB97M-V": 17.24, "Hartree–Fock": 20.65, "MP2": 16.0, "CCSD(T)": 17.03, "ZBL": 27.49, "Kr–C": 18.55, "Molière": 22.95}, {"distance_Å": 1.6, "r²SCAN": 10.81, "LDA": 9.099, "PBE0": 10.96, "ωB97M-V": 11.5, "Hartree–Fock": 14.48, "MP2": 10.68, "CCSD(T)": 11.49, "ZBL": 19.83, "Kr–C": 12.52, "Molière": 15.11}, {"distance_Å": 1.8, "r²SCAN": 4.805, "LDA": 3.366, "PBE0": 4.907, "ωB97M-V": 5.176, "Hartree–Fock": 7.181, "MP2": 4.876, "CCSD(T)": 5.323, "ZBL": 10.68, "Kr–C": 5.772, "Molière": 6.627}, {"distance_Å": 2.0, "r²SCAN": 2.366, "LDA": 1.135, "PBE0": 2.396, "ωB97M-V": 2.517, "Hartree–Fock": 3.789, "MP2": 2.606, "CCSD(T)": 2.755, "ZBL": 5.988, "Kr–C": 2.697, "Molière": 2.942}, {"distance_Å": 2.2, "r²SCAN": 1.076, "LDA": 0.581, "PBE0": 1.286, "ωB97M-V": 1.537, "Hartree–Fock": 2.183, "MP2": 1.337, "CCSD(T)": 1.474, "ZBL": 3.462, "Kr–C": 1.274, "Molière": 1.319}, {"distance_Å": 2.4, "r²SCAN": 0.491, "LDA": 0.228, "PBE0": 0.69, "ωB97M-V": 0.875, "Hartree–Fock": 1.37, "MP2": 0.75, "CCSD(T)": 0.837, "ZBL": 2.05, "Kr–C": 0.606, "Molière": 0.597}, {"distance_Å": 2.6, "r²SCAN": 0.219, "LDA": 0.041, "PBE0": 0.399, "ωB97M-V": 0.516, "Hartree–Fock": 0.902, "MP2": 0.443, "CCSD(T)": 0.503, "ZBL": 1.236, "Kr–C": 0.291, "Molière": 0.272}, {"distance_Å": 2.8, "r²SCAN": 0.089, "LDA": -0.035, "PBE0": 0.242, "ωB97M-V": 0.299, "Hartree–Fock": 0.599, "MP2": 0.253, "CCSD(T)": 0.301, "ZBL": 0.756, "Kr–C": 0.14, "Molière": 0.124}, {"distance_Å": 3.0, "r²SCAN": 0.026, "LDA": -0.066, "PBE0": 0.148, "ωB97M-V": 0.161, "Hartree–Fock": 0.394, "MP2": 0.129, "CCSD(T)": 0.17, "ZBL": 0.467, "Kr–C": 0.068, "Molière": 0.057}, {"distance_Å": 3.25, "r²SCAN": -0.008, "LDA": -0.076, "PBE0": 0.076, "ωB97M-V": 0.061, "Hartree–Fock": 0.229, "MP2": 0.039, "CCSD(T)": 0.07, "ZBL": 0.259, "Kr–C": 0.028, "Molière": 0.022}], "closest_approach": {"about": "The turning point of a head-on collision with that energy in the centre-of-mass frame, by interpolating each method's energies.", "values": [{"energy_eV": 1, "distance_Å": {"r²SCAN": 2.219, "LDA": 2.033, "PBE0": 2.28, "ωB97M-V": 2.352, "Hartree–Fock": 2.55, "MP2": 2.298, "CCSD(T)": 2.335, "ZBL": 2.686, "Kr–C": 2.265, "Molière": 2.27}, "formulas'_errors_in_%_of_r²SCAN's_distance": {"ZBL": 21.0, "Kr–C": 2.1, "Molière": 2.3}, "of_the_methods_but_Hartree–Fock": {"spread_in_%_of_r²SCAN's_distance": 14.4, "against_ZBL": "all stop the atoms closer together"}}, {"energy_eV": 3, "distance_Å": {"r²SCAN": 1.933, "LDA": 1.822, "PBE0": 1.934, "ωB97M-V": 1.945, "Hartree–Fock": 2.081, "MP2": 1.955, "CCSD(T)": 1.973, "ZBL": 2.254, "Kr–C": 1.972, "Molière": 1.995}, "formulas'_errors_in_%_of_r²SCAN's_distance": {"ZBL": 16.6, "Kr–C": 2.0, "Molière": 3.2}, "of_the_methods_but_Hartree–Fock": {"spread_in_%_of_r²SCAN's_distance": 7.8, "against_ZBL": "all stop the atoms closer together"}}, {"energy_eV": 10, "distance_Å": {"r²SCAN": 1.619, "LDA": 1.58, "PBE0": 1.622, "ωB97M-V": 1.634, "Hartree–Fock": 1.704, "MP2": 1.616, "CCSD(T)": 1.635, "ZBL": 1.822, "Kr–C": 1.658, "Molière": 1.7}, "formulas'_errors_in_%_of_r²SCAN's_distance": {"ZBL": 12.6, "Kr–C": 2.4, "Molière": 5.0}, "of_the_methods_but_Hartree–Fock": {"spread_in_%_of_r²SCAN's_distance": 3.4, "against_ZBL": "all stop the atoms closer together"}}, {"energy_eV": 30, "distance_Å": {"r²SCAN": 1.353, "LDA": 1.334, "PBE0": 1.354, "ωB97M-V": 1.361, "Hartree–Fock": 1.395, "MP2": 1.348, "CCSD(T)": 1.359, "ZBL": 1.474, "Kr–C": 1.38, "Molière": 1.436}, "formulas'_errors_in_%_of_r²SCAN's_distance": {"ZBL": 8.9, "Kr–C": 2.0, "Molière": 6.2}, "of_the_methods_but_Hartree–Fock": {"spread_in_%_of_r²SCAN's_distance": 2.0, "against_ZBL": "all stop the atoms closer together"}}, {"energy_eV": 100, "distance_Å": {"r²SCAN": 1.073, "LDA": 1.066, "PBE0": 1.074, "ωB97M-V": 1.076, "Hartree–Fock": 1.086, "MP2": 1.071, "CCSD(T)": 1.075, "ZBL": 1.141, "Kr–C": 1.089, "Molière": 1.157}, "formulas'_errors_in_%_of_r²SCAN's_distance": {"ZBL": 6.3, "Kr–C": 1.5, "Molière": 7.8}, "of_the_methods_but_Hartree–Fock": {"spread_in_%_of_r²SCAN's_distance": 0.9, "against_ZBL": "all stop the atoms closer together"}}, {"energy_eV": 300, "distance_Å": {"r²SCAN": 0.84, "LDA": 0.837, "PBE0": 0.84, "ωB97M-V": 0.841, "Hartree–Fock": 0.844, "MP2": 0.839, "CCSD(T)": 0.84, "ZBL": 0.878, "Kr–C": 0.845, "Molière": 0.913}, "formulas'_errors_in_%_of_r²SCAN's_distance": {"ZBL": 4.5, "Kr–C": 0.6, "Molière": 8.7}, "of_the_methods_but_Hartree–Fock": {"spread_in_%_of_r²SCAN's_distance": 0.4, "against_ZBL": "all stop the atoms closer together"}}, {"energy_eV": 1000, "distance_Å": {"r²SCAN": 0.605, "LDA": 0.603, "PBE0": 0.605, "ωB97M-V": 0.605, "Hartree–Fock": 0.606, "MP2": 0.605, "CCSD(T)": 0.605, "ZBL": 0.63, "Kr–C": 0.609, "Molière": 0.663}, "formulas'_errors_in_%_of_r²SCAN's_distance": {"ZBL": 4.1, "Kr–C": 0.7, "Molière": 9.7}, "of_the_methods_but_Hartree–Fock": {"spread_in_%_of_r²SCAN's_distance": 0.2, "against_ZBL": "all stop the atoms closer together"}}, {"energy_eV": 3000, "distance_Å": {"r²SCAN": 0.4278, "LDA": 0.4272, "PBE0": 0.4277, "ωB97M-V": 0.4278, "Hartree–Fock": 0.428, "ZBL": 0.4427, "Kr–C": 0.4302, "Molière": 0.4592}, "formulas'_errors_in_%_of_r²SCAN's_distance": {"ZBL": 3.5, "Kr–C": 0.6, "Molière": 7.4}, "of_the_methods_but_Hartree–Fock": {"spread_in_%_of_r²SCAN's_distance": 0.1, "against_ZBL": "all stop the atoms closer together"}}]}, "momentum_transfer_cross_section": {"about": "The classical scattering integral of 1 − cos θ over the impact area, at that energy in the centre-of-mass frame, by our own quadrature. A calculated curve counts only where it's positive, so the pair's attraction is left out. The nuclear stopping is the energy that the moving atom loses to one at rest, integrated over the impact area, and so is that area times half its loss in a head-on collision. It's for the elements' mean masses, and leaves out electronic stopping.", "values": [{"energy_eV": 100, "area_Å²": {"r²SCAN": 4.17, "LDA": 4.11, "PBE0": 4.17, "ωB97M-V": 4.19, "Hartree–Fock": 4.31, "MP2": 4.13, "CCSD(T)": 4.18, "ZBL": 4.77, "Kr–C": 4.31, "Molière": 4.8}, "formulas'_errors_in_%_of_r²SCAN's_area": {"ZBL": 14.5, "Kr–C": 3.5, "Molière": 15.1}, "nuclear_stopping": {"Ar on Os": {"energy_in_the_laboratory_eV": 121, "eV_Å²": {"r²SCAN": 145.0, "ZBL": 166.0}}, "Os on Ar": {"energy_in_the_laboratory_eV": 576, "eV_Å²": {"r²SCAN": 689.0, "ZBL": 789.0}}}}, {"energy_eV": 300, "area_Å²": {"r²SCAN": 2.62, "LDA": 2.6, "PBE0": 2.62, "ωB97M-V": 2.63, "Hartree–Fock": 2.65, "MP2": 2.61, "CCSD(T)": 2.63, "ZBL": 2.89, "Kr–C": 2.67, "Molière": 3.08}, "formulas'_errors_in_%_of_r²SCAN's_area": {"ZBL": 10.3, "Kr–C": 1.9, "Molière": 17.6}, "nuclear_stopping": {"Ar on Os": {"energy_in_the_laboratory_eV": 363, "eV_Å²": {"r²SCAN": 273.0, "ZBL": 301.0}}, "Os on Ar": {"energy_in_the_laboratory_eV": 1729, "eV_Å²": {"r²SCAN": 1300.0, "ZBL": 1430.0}}}}, {"energy_eV": 1000, "area_Å²": {"r²SCAN": 1.43, "LDA": 1.43, "PBE0": 1.43, "ωB97M-V": 1.43, "Hartree–Fock": 1.44, "MP2": 1.43, "CCSD(T)": 1.43, "ZBL": 1.55, "Kr–C": 1.44, "Molière": 1.71}, "formulas'_errors_in_%_of_r²SCAN's_area": {"ZBL": 8.0, "Kr–C": 0.8, "Molière": 19.6}, "nuclear_stopping": {"Ar on Os": {"energy_in_the_laboratory_eV": 1210, "eV_Å²": {"r²SCAN": 497.0, "ZBL": 537.0}}, "Os on Ar": {"energy_in_the_laboratory_eV": 5762, "eV_Å²": {"r²SCAN": 2370.0, "ZBL": 2560.0}}}}, {"energy_eV": 3000, "area_Å²": {"r²SCAN": 0.741, "LDA": 0.739, "PBE0": 0.74, "ωB97M-V": 0.741, "Hartree–Fock": 0.741, "ZBL": 0.798, "Kr–C": 0.752, "Molière": 0.879}, "formulas'_errors_in_%_of_r²SCAN's_area": {"ZBL": 7.8, "Kr–C": 1.5, "Molière": 18.7}, "nuclear_stopping": {"Ar on Os": {"energy_in_the_laboratory_eV": 3630, "eV_Å²": {"r²SCAN": 771.0, "ZBL": 831.0}}, "Os on Ar": {"energy_in_the_laboratory_eV": 17286, "eV_Å²": {"r²SCAN": 3670.0, "ZBL": 3960.0}}}}]}, "electronic_states": {"about": "In r²SCAN. The screening is the energy as a share of the bare nuclei's repulsion. The spin is the excess of electrons with one spin over those with the other, or 2S. Where S² is well over S(S + 1), the determinant mixes several spin states, and its spin needn't be the true ground state's. Other methods' spins are given where their lowest configuration's differs. A dipole is positive if the second atom's end is. The next configuration's energy is over the lowest's, and is given only where one that was run lies within 1 eV. It has to differ in its numbers of σ, π, δ or φ electrons, or of doubly filled orbitals.", "values": [{"distance_Å": 0.3, "screening": 0.12, "electrons": "34 σ, 40 π, 16 δ, 4 φ", "spin": 0, "S²": 0.0, "highest_filled_level_eV": -5.62, "dipole_D": -3.99, "starts_tried": 5}, {"distance_Å": 0.35, "screening": 0.0941, "electrons": "34 σ, 40 π, 16 δ, 4 φ", "spin": 0, "S²": 0.0, "highest_filled_level_eV": -6.7, "dipole_D": -2.56, "starts_tried": 5}, {"distance_Å": 0.4, "screening": 0.0742, "electrons": "34 σ, 40 π, 16 δ, 4 φ", "spin": 0, "S²": 0.0, "highest_filled_level_eV": -6.5, "dipole_D": -2.1, "starts_tried": 5}, {"distance_Å": 0.45, "screening": 0.0588, "electrons": "34 σ, 40 π, 16 δ, 4 φ", "spin": 0, "S²": 0.0, "highest_filled_level_eV": -6.53, "dipole_D": -2.05, "starts_tried": 5}, {"distance_Å": 0.5, "screening": 0.047, "electrons": "34 σ, 40 π, 16 δ, 4 φ", "spin": 0, "S²": 0.0, "highest_filled_level_eV": -6.71, "dipole_D": -1.88, "starts_tried": 5}, {"distance_Å": 0.6, "screening": 0.0313, "electrons": "34 σ, 40 π, 16 δ, 4 φ", "spin": 0, "S²": 0.0, "highest_filled_level_eV": -6.79, "dipole_D": -0.94, "starts_tried": 5}, {"distance_Å": 0.7, "screening": 0.0215, "electrons": "34 σ, 40 π, 16 δ, 4 φ", "spin": 0, "S²": 0.0, "highest_filled_level_eV": -7.0, "dipole_D": 0.86, "starts_tried": 6}, {"distance_Å": 0.8, "screening": 0.0148, "electrons": "34 σ, 40 π, 16 δ, 4 φ", "spin": 0, "S²": 0.0, "highest_filled_level_eV": -5.92, "dipole_D": 2.8, "starts_tried": 8}, {"distance_Å": 0.9, "screening": 0.0102, "electrons": "35 σ, 39 π, 16 δ, 4 φ", "spin": 2, "S²": 2.01, "highest_filled_level_eV": -5.32, "dipole_D": -0.03, "spin_in_other_methods": {"ωB97M-V": 0, "MP2": 0, "CCSD(T)": 0}, "next_configuration_eV": 0.28, "starts_tried": 11}, {"distance_Å": 1.0, "screening": 0.0071, "electrons": "36 σ, 38 π, 16 δ, 4 φ", "spin": 2, "S²": 2.01, "highest_filled_level_eV": -5.28, "dipole_D": -0.3, "next_configuration_eV": 0.66, "starts_tried": 12}, {"distance_Å": 1.1, "screening": 0.00495, "electrons": "36 σ, 38 π, 16 δ, 4 φ", "spin": 2, "S²": 2.01, "highest_filled_level_eV": -5.43, "dipole_D": 0.44, "starts_tried": 17}, {"distance_Å": 1.2, "screening": 0.00349, "electrons": "36 σ, 38 π, 16 δ, 4 φ", "spin": 2, "S²": 2.01, "highest_filled_level_eV": -5.23, "dipole_D": 0.62, "starts_tried": 16}, {"distance_Å": 1.3, "screening": 0.00247, "electrons": "36 σ, 38 π, 16 δ, 4 φ", "spin": 2, "S²": 2.01, "highest_filled_level_eV": -5.11, "dipole_D": 0.48, "starts_tried": 18}, {"distance_Å": 1.4, "screening": 0.00175, "electrons": "36 σ, 38 π, 16 δ, 4 φ", "spin": 2, "S²": 2.02, "highest_filled_level_eV": -4.53, "dipole_D": 0.18, "next_configuration_eV": 0.67, "starts_tried": 19}, {"distance_Å": 1.5, "screening": 0.00125, "electrons": "36 σ, 38 π, 16 δ, 4 φ", "spin": 2, "S²": 2.02, "highest_filled_level_eV": -4.11, "dipole_D": -0.16, "next_configuration_eV": 0.17, "starts_tried": 18}, {"distance_Å": 1.6, "screening": 0.000878, "electrons": "36 σ, 39 π, 15 δ, 4 φ", "spin": 2, "S²": 2.01, "highest_filled_level_eV": -4.16, "dipole_D": -0.25, "spin_in_other_methods": {"Hartree–Fock": 4}, "next_configuration_eV": 0.2, "starts_tried": 22}, {"distance_Å": 1.8, "screening": 0.000439, "electrons": "36 σ, 39 π, 15 δ, 4 φ", "spin": 2, "S²": 2.07, "highest_filled_level_eV": -4.21, "dipole_D": -1.0, "spin_in_other_methods": {"Hartree–Fock": 4}, "next_configuration_eV": 0.14, "starts_tried": 22}, {"distance_Å": 2.0, "screening": 0.00024, "electrons": "37 σ, 38 π, 15 δ, 4 φ", "spin": 4, "S²": 6.01, "highest_filled_level_eV": -4.56, "dipole_D": -3.44, "spin_in_other_methods": {"LDA": 2, "PBE0": 2, "ωB97M-V": 2, "CCSD(T)": 2}, "next_configuration_eV": 0.14, "starts_tried": 26}, {"distance_Å": 2.2, "screening": 0.00012, "electrons": "37 σ, 38 π, 15 δ, 4 φ", "spin": 4, "S²": 6.01, "highest_filled_level_eV": -4.54, "dipole_D": -3.01, "spin_in_other_methods": {"LDA": 2}, "next_configuration_eV": 0.23, "starts_tried": 21}, {"distance_Å": 2.4, "screening": 5.99e-05, "electrons": "37 σ, 38 π, 15 δ, 4 φ", "spin": 4, "S²": 6.01, "highest_filled_level_eV": -4.48, "dipole_D": -2.5, "next_configuration_eV": 0.21, "starts_tried": 21}, {"distance_Å": 2.6, "screening": 2.89e-05, "electrons": "37 σ, 38 π, 15 δ, 4 φ", "spin": 4, "S²": 6.01, "highest_filled_level_eV": -4.52, "dipole_D": -1.99, "next_configuration_eV": 0.2, "starts_tried": 21}, {"distance_Å": 2.8, "screening": 1.26e-05, "electrons": "37 σ, 38 π, 15 δ, 4 φ", "spin": 4, "S²": 6.01, "highest_filled_level_eV": -4.61, "dipole_D": -1.52, "next_configuration_eV": 0.2, "starts_tried": 22}, {"distance_Å": 3.0, "screening": 3.92e-06, "electrons": "37 σ, 38 π, 15 δ, 4 φ", "spin": 4, "S²": 6.02, "highest_filled_level_eV": -4.72, "dipole_D": -1.12, "next_configuration_eV": 0.17, "starts_tried": 23}, {"distance_Å": 3.25, "screening": -1.36e-06, "electrons": "37 σ, 38 π, 15 δ, 4 φ", "spin": 4, "S²": 6.02, "highest_filled_level_eV": -4.83, "dipole_D": -0.73, "next_configuration_eV": 0.09, "starts_tried": 24}]}, "convergence_with_the_basis": [{"distance_Å": 0.45, "r²SCAN_eV": {"double_zeta": 2596.2, "triple_zeta": 2572.6, "quadruple_zeta": 2569.4}, "triple_over_quadruple_in_%": 0.1}, {"distance_Å": 0.8, "r²SCAN_eV": {"double_zeta": 373.2, "triple_zeta": 365.5, "quadruple_zeta": 364.1}, "triple_over_quadruple_in_%": 0.4}, {"distance_Å": 1.4, "r²SCAN_eV": {"double_zeta": 25.95, "triple_zeta": 24.67, "quadruple_zeta": 24.49}, "triple_over_quadruple_in_%": 0.7}, {"distance_Å": 2.0, "r²SCAN_eV": {"double_zeta": 2.53, "triple_zeta": 2.366, "quadruple_zeta": 2.339}, "triple_over_quadruple_in_%": 1.1}], "against_VASP": {"about": "How close VASP's PAW files can come. These are other runs than those above: r²SCAN without spin and with Fermi smearing of 0.3 eV, for the pair and its atoms, so that both codes treat spin and occupations alike. The values are free energies. VASP had its PBE-made files, a cubic box of 11 Å and the stated cutoff. Its error is against PySCF with all electrons, and includes those of its frozen cores, its overlapping spheres, its cutoff and its box, and that of PySCF's basis. The box's reached 3.5% in tests with Cs, at 3 eV. VASP's error is given as a percentage only where the all-electron repulsion is over 3 eV. A null is a run that didn't converge or finish, as VASP's may not where its spheres overlap far.", "values": [{"distance_Å": 1.0, "all_electrons_eV": 138.3, "VASP_eV": {"Ar and Os at 400 eV": 115.3, "Ar and Os_pv at 400 eV": 135.2, "Ar_GW and Os_sv_GW at 900 eV": 142.6}, "error_in_%": {"Ar and Os at 400 eV": -16.6, "Ar and Os_pv at 400 eV": -2.2, "Ar_GW and Os_sv_GW at 900 eV": 3.1}}, {"distance_Å": 1.1, "all_electrons_eV": 87.16, "VASP_eV": {"Ar and Os at 400 eV": 83.86, "Ar and Os_pv at 400 eV": 94.29, "Ar_GW and Os_sv_GW at 900 eV": 91.55}, "error_in_%": {"Ar and Os at 400 eV": -3.8, "Ar and Os_pv at 400 eV": 8.2, "Ar_GW and Os_sv_GW at 900 eV": 5.0}}, {"distance_Å": 1.2, "all_electrons_eV": 55.73, "VASP_eV": {"Ar and Os at 400 eV": 59.2, "Ar and Os_pv at 400 eV": 63.83, "Ar_GW and Os_sv_GW at 900 eV": 58.7}, "error_in_%": {"Ar and Os at 400 eV": 6.2, "Ar and Os_pv at 400 eV": 14.5, "Ar_GW and Os_sv_GW at 900 eV": 5.3}}, {"distance_Å": 1.3, "all_electrons_eV": 35.87, "VASP_eV": {"Ar and Os at 400 eV": 40.15, "Ar and Os_pv at 400 eV": 41.8, "Ar_GW and Os_sv_GW at 900 eV": 37.41}, "error_in_%": {"Ar and Os at 400 eV": 11.9, "Ar and Os_pv at 400 eV": 16.5, "Ar_GW and Os_sv_GW at 900 eV": 4.3}}, {"distance_Å": 1.4, "all_electrons_eV": 23.01, "VASP_eV": {"Ar and Os at 400 eV": 26.14, "Ar and Os_pv at 400 eV": 26.5, "Ar_GW and Os_sv_GW at 900 eV": 23.66}, "error_in_%": {"Ar and Os at 400 eV": 13.6, "Ar and Os_pv at 400 eV": 15.2, "Ar_GW and Os_sv_GW at 900 eV": 2.8}}, {"distance_Å": 1.5, "all_electrons_eV": 14.57, "VASP_eV": {"Ar and Os at 400 eV": 16.42, "Ar and Os_pv at 400 eV": 16.32, "Ar_GW and Os_sv_GW at 900 eV": 14.82}, "error_in_%": {"Ar and Os at 400 eV": 12.7, "Ar and Os_pv at 400 eV": 12.0, "Ar_GW and Os_sv_GW at 900 eV": 1.7}}, {"distance_Å": 1.6, "all_electrons_eV": 9.034, "VASP_eV": {"Ar and Os at 400 eV": 10.02, "Ar and Os_pv at 400 eV": 9.83, "Ar_GW and Os_sv_GW at 900 eV": 9.132}, "error_in_%": {"Ar and Os at 400 eV": 11.0, "Ar and Os_pv at 400 eV": 8.8, "Ar_GW and Os_sv_GW at 900 eV": 1.1}}, {"distance_Å": 1.8, "all_electrons_eV": 3.148, "VASP_eV": {"Ar and Os at 400 eV": 3.438, "Ar and Os_pv at 400 eV": 3.342, "Ar_GW and Os_sv_GW at 900 eV": 3.168}, "error_in_%": {"Ar and Os at 400 eV": 9.2, "Ar and Os_pv at 400 eV": 6.2, "Ar_GW and Os_sv_GW at 900 eV": 0.6}}, {"distance_Å": 2.0, "all_electrons_eV": 0.905, "VASP_eV": {"Ar and Os at 400 eV": 1.012, "Ar and Os_pv at 400 eV": 0.987, "Ar_GW and Os_sv_GW at 900 eV": 0.899}}, {"distance_Å": 2.2, "all_electrons_eV": 0.215, "VASP_eV": {"Ar and Os at 400 eV": 0.254, "Ar and Os_pv at 400 eV": 0.266, "Ar_GW and Os_sv_GW at 900 eV": 0.204}}]}, "run_times": ["a free atom's levels in PySCF, in r²SCAN and then Hartree–Fock, to choose its frozen core, 2 runs (1 atoms): 3 to 20 s each on 16 vCPUs (AMD EPYC).", "all-electron runs of a free atom in PySCF: a search of its configurations in r²SCAN, and then LDA, PBE0, ωB97M-V, Hartree–Fock, MP2 and CCSD(T), 2 runs (1 atoms): 6 to 362 s each on 16 vCPUs (AMD EPYC, Intel Xeon).", "all-electron runs of the pair at each distance in PySCF: a search of its configurations in r²SCAN, and then LDA, PBE0, ωB97M-V, Hartree–Fock, MP2 and CCSD(T) (2 atoms): 6,689 s on 32 vCPUs (AMD EPYC).", "a search of the pair's configurations, in all-electron Hartree–Fock in PySCF (2 atoms): 3,880 s on 16 vCPUs (Intel Xeon).", "all-electron runs of a free atom in PySCF, from each high-spin filling of its s and d orbitals: r²SCAN, LDA, PBE0, ωB97M-V, Hartree–Fock, MP2 and CCSD(T) (1 atoms): 756 s on 16 vCPUs (AMD EPYC).", "all-electron r²SCAN single points without spin in PySCF, of the pair and its atoms (2 atoms): 87 s on 16 vCPUs (AMD EPYC)."]}